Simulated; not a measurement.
{"formula": "K2CuF4", "space_group": "I4/mmm", "property": "altermagnetism and spin splitting", "method": {"name": "r²SCAN+U (U = 3 eV on Cu)", "program": "dft", "known_error": "Its classing of a given order agreed with a second analysis for all 137 antiferromagnets in our tests, so it is as sure as the calculated order and structure."}, "notes": ["In the calculated order, spins are opposed in all of the Cu–Cu pairs at 4.14 Å and in none at 5.85 Å. The real crystal's pattern can be another.", "The remaining notes are on the crystal's structure and ground state.", "A measured crystal that otherwise matches it is reported with a distortion to a lower symmetry, which the calculated one lacks.", "A real form can lie above another if it is made at high pressure or temperature. DFT can also misrank two forms, as r²SCAN puts rutile above anatase, and hcp Co above bcc.", "In our tests on five chlorides and bromides, the gap in r²SCAN with a U was up to 1.5 eV too narrow. We have tested no fluoride, whose gap may be several eV too narrow.", "r²SCAN+U can choose the wrong magnetic order, or give one to a crystal that really has none."], "values": {"is_altermagnet": false, "largest_spin_moment_within_a_sphere_μB": 0.8}, "structure": {"cell": {"a": 4.137, "c": 12.584}, "sites": [["K", "4e", 0, 0, 0.3593], ["Cu", "2a", 0, 0, 0], ["F", "4c", 0, 0.5, 0], ["F", "4e", 0, 0, 0.1517]], "relaxed_in": "r²SCAN+U (U = 3 eV on Cu)", "starting_structure": "a calculated one from the Materials Project"}, "ground_state": {"method": "r²SCAN+U", "program": "dft", "energy_above_hull_meV_per_atom": 10, "magnetic_order": "antiferromagnetic"}, "notes_on_the_results": {"notes": ["It isn't an altermagnet, since a translation takes one spin's atoms to the other's, which makes the two spins' bands the same at every k-point. None of the orders that were searched is one.", "The remaining notes are on the crystal's structure and ground state.", "The crystal lies 10 meV per atom above another structure of this formula, a measured one (COD 1535261) in space group Cmce."]}}